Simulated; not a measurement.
{"formula": "PdSe8Cl2", "space_group": "Pbca", "property": "orbital make-up of the electronic states", "method": {"name": "r²SCAN+rVV10, with Löwdin's projections of the states", "program": "our DFT code", "known_error": "In our tests on 61 crystals, our DFT code and VASP agreed within 0.05 eV on a centre and 1 point on a share nine times in ten, but another choice of orbitals often changes a share by 10 to 60% of itself, and typically moves a centre by 0.1 eV, or by 0.3 for an early metal's d and 0.7 for a metal's p."}, "notes": ["Our DFT code projects the states on free atoms' orbitals, made orthogonal by Löwdin's method, and our own script averages over energy, so counts and shares are approximate.", "A shell's centre is the mean energy of the middle 80% of its filled states, over all its element's atoms, and its marks are the means around their 10% and 90% points. Its count includes its share of the bonds, so a formally empty shell has one too.", "Energies are from the valence-band top, and states are counted down to −12 eV, or −17 for Se 4p and Cl 3p. A shell may have gaps between its marks, so its centre is a mean and needn't be a level. Weight in a distant band can pull a mark far out, and the centre too.", "The shares of the highest filled and the lowest empty state are means over any states that are degenerate with them. Those within 0.3 eV can differ, since a flatter band nearby can outweigh that state.", "The rest of the states lies in shells that aren't named, such as most elements' outer s, or in no orbital, as between the atoms. Most metals' empty p shells aren't projected on, so their neighbours' counts and shares take in part of that weight.", "These states are calculated without spin–orbit coupling, which would split Se 4p.", "The remaining notes are on the crystal's structure and ground state.", "In our tests on compounds of Rh, Ir, Pd, Pt or Au with oxygen or a halogen, the gap in r²SCAN+rVV10 was typically 30 to 50% narrower than HSE06's, which may itself be too wide."], "structure": {"cell": {"a": 8.991, "b": 13.67, "c": 9.638}, "sites": [["Pd", "4a", 0, 0, 0], ["Se", "8c", 0.0881, 0.1257, 0.3802], ["Se", "8c", 0.0893, 0.2261, 0.1873], ["Se", "8c", 0.1226, 0.5267, 0.1558], ["Se", "8c", 0.2048, 0.1155, 0.0195], ["Cl", "8c", 0.1011, 0.6107, 0.6555]], "relaxed_in": "r²SCAN+rVV10", "starting_structure": "a calculated one from the Materials Project"}, "values": {"filled_shells": {"Pd 4d": {"electrons_per_atom": 8.9, "centre_eV": -2.11, "lower_mark_eV": -4.7, "upper_mark_eV": -0.5}, "Se 4p": {"electrons_per_atom": 4.0, "centre_eV": -2.99, "lower_mark_eV": null, "upper_mark_eV": -0.5}, "Cl 3p": {"electrons_per_atom": 5.5, "centre_eV": -2.55, "lower_mark_eV": -4.7, "upper_mark_eV": -0.7}}, "shares_within_0.3_eV_of_the_valence_band_top_percent": {"Se 4p": 71, "Pd 4d": 15, "Cl 3p": 11, "the rest": 4}, "shares_within_0.3_eV_of_the_conduction_band_bottom_percent": {"Se 4p": 47, "Pd 4d": 28, "Cl 3p": 16, "the rest": 9}, "shares_of_the_highest_filled_state_percent": {"Se 4p": 84, "Pd 4d": 8, "Cl 3p": 5, "the rest": 3}, "shares_of_the_lowest_empty_state_percent": {"Se 4p": 54, "Pd 4d": 23, "Cl 3p": 13, "the rest": 10}}, "ground_state": {"method": "r²SCAN+rVV10", "program": "our DFT code", "energy_above_hull_meV_per_atom": 0, "magnetic_order": "none"}, "notes_on_the_results": {"notes": ["Part of Se 4p lies far down, among the s bands, which pull its lower mark down to −7.2 eV, so that isn't given as a value."]}, "run_times": {"this_property": ["Our DFT code, r²SCAN+rVV10 single point with density of states (44 atoms, 3×3×3 k-mesh, 168-point k-mesh for the density of states): 2.9 min on 16 vCPUs (AMD EPYC)."]}}